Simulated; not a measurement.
{"formula": "Pd9Cu2Au", "space_group": "P4/mmm", "property": "a calculation that gave no result", "of": {"calculation": "the spins' linear response", "settings": {"transition": "Curie", "functional": "r2SCAN"}}, "method": {"name": "the spins' linear response, for the crystal as relaxed in r²SCAN", "program": "dft"}, "caution": "The crystal's structure or ground state is in some doubt; see the notes after the results.", "structure": {"cell": {"a": 3.887, "c": 11.604}, "sites": [["Pd", "1a", 0, 0, 0], ["Pd", "2e", 0, 0.5, 0.5], ["Pd", "2g", 0, 0, 0.3385], ["Pd", "4i", 0, 0.5, 0.1762], ["Cu", "2h", 0.5, 0.5, 0.3376], ["Au", "1c", 0.5, 0.5, 0]], "relaxed_in": "r²SCAN", "starting_structure": "a calculated one from the Alexandria database"}, "ground_state": {"method": "r²SCAN", "program": "dft", "energy_above_hull_meV_per_atom": 2, "magnetic_order": "ferromagnetic", "kind_of_order_is_decided_in_this_method": false}, "notes_on_the_results": {"notes": ["The calculation in r²SCAN gave no ordering temperature. In this calculation the moments die, so there is nothing to couple.", "The remaining notes are on the crystal's structure and ground state.", "The magnetic order is undecided, since the lowest states are too close to rank with confidence. DFT often gives a metal weak moments that the real one lacks, so this one's may not be real."]}, "run_times": {"this_calculation": ["r²SCAN single point (12 atoms, 100 k-points, spin-polarised, light settings): 25 s on 4 vCPUs (Intel Xeon)."]}}